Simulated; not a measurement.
{"formula": "NaF", "space_group": "Fm-3m", "property": "lattice thermal conductivity", "of": {"temperature_K": 600}, "method": {"name": "the phonons' Boltzmann equation with three-phonon, four-phonon and isotope scattering, and wave-like tunnelling between branches, on forces from r²SCAN", "program": "The DFT code, phono3py 4.13 and FourPhonon 1.3, with our own scripts for the force constants", "known_error": "In our tests near 300 K, some in PBEsol, crystals that were too anharmonic for this method or had imaginary modes came out at 0.3 to 4 times the measured value."}, "notes": ["Wavevectors q are in the reciprocal axes of the conventional cell.", "The remaining notes are on the crystal's structure and ground state.", "The gap of a halide in r²SCAN is typically 25 to 35% too narrow, by our tests."], "caution": "Some of these results are doubtful; see the notes after them.", "values": {"conductivity_W_per_m_K": null}, "structure": {"cell": {"a": 4.594}, "sites": [["Na", "4a", 0, 0, 0], ["F", "4b", 0.5, 0.5, 0.5]], "relaxed_in": "r²SCAN", "starting_structure": "a measured one from the Crystallography Open Database"}, "measured": ["The measured thermal conductivity of the lattice is 18.4 W/(m K), at 300 K (quoted by Toher et al., arXiv:1407.7789, 2014).", "Defects scatter too, so a real sample's value tends to lie below a perfect crystal's."], "ground_state": {"method": "r²SCAN", "program": "dft", "energy_above_hull_meV_per_atom": 0, "magnetic_order": "none"}, "notes_on_the_results": {"notes": ["The conductivity isn't settled, since in displacements as large as thermal motion's at 600 K the cubic forces are 35.0% of the harmonic ones, and we trust force constants of the lattice at rest only up to 30%. Its phonons' widths are on average 7.4% of their frequencies. The fitted force constants give no imaginary phonon.", "The solution itself came to 7.17 W/(m K), as a mean over directions. That and the figures below may be far off, and count as no values. In our tests, crystals that were too anharmonic mostly came out at 0.4 to 0.9 times their measured conductivities, but CuI at 4 times. The force constants were fitted to the forces in 72 randomly displaced supercells, with Born charges found by perturbation theory with r²SCAN.", "The heat capacity is 3.32 MJ/(m³ K). In displacements as large as classical thermal motion's, the cubic forces are 35% of the harmonic ones. The strongest bonds set that figure, which says little of a loosely held atom. Over all the modes, most of which carry little heat, the phonons' widths are on average 7.4% of their frequencies, and would be 2.0% without four-phonon scattering. Four-phonon collisions make 43% of the scattering of those that carry the heat.", "Half of the heat is carried by phonons below 143 cm⁻¹, and nine tenths below 233, in a spectrum that reaches 419. Half is carried by free paths of over 6.1 nm, in modes that hold 6.2% of the heat capacity. Half is carried by phonons that are faster than 3.2 km/s, and half by those that live longer than 1.8 ps. These medians follow whichever modes still carry the heat, so more scattering can raise them.", "By frequency, in steps of 50 cm⁻¹ from zero, the shares of the heat are 16, 17, 23, 27, 11 and 4%, with 3% above 300. By branch, counted from the lowest at each wavevector, they are 44, 30, 18, 3, 2 and 4%.", "These are the 8 modes with the largest shares of the heat on this mesh of 9,261 wavevectors, each with its number of equivalent wavevectors, its frequency, speed and lifetime, and their joint share: branch 1 at q = (2/21, 0, 0), ×6, 22 cm⁻¹, 3.1 km/s, 110 ps, 2.9%; branch 2 at q = (2/21, 0, 0), ×6, 22 cm⁻¹, 3.1 km/s, 110 ps, 2.9%; branch 3 at q = (1/21, 1/21, 1/21), ×8, 34 cm⁻¹, 5.7 km/s, 17 ps, 2.2%; branch 1 at q = (2/21, 2/21, 0), ×12, 31 cm⁻¹, 3.2 km/s, 47 ps, 2.2%; branch 1 at q = (4/21, 2/21, 0), ×24, 49 cm⁻¹, 3.2 km/s, 28 ps, 2.0%; branch 1 at q = (2/7, 2/21, 0), ×24, 68 cm⁻¹, 3.0 km/s, 16 ps, 1.0%; branch 1 at q = (2/7, 4/21, 0), ×24, 80 cm⁻¹, 3.3 km/s, 11 ps, 0.8%; branch 1 at q = (5/21, 1/7, 1/21), ×48, 66 cm⁻¹, 3.3 km/s, 5.3 ps, 0.8%. The modes nearest Γ also stand for the longer waves that the mesh misses, so their shares, and those of the lowest frequencies, depend on the mesh. The four-phonon rates are sampled at random, so the lifetime and share of a mode that is scattered mostly that way can be far off.", "It would be 182% higher without four-phonon scattering, the same with one isotope of each element, and 3% lower by relaxation times, which treat every collision as resisting the flow. The rise without four-phonon scattering is more than those collisions' share suggests, partly since it rests on modes with little other scattering, which are sampled coarsely. Tunnelling between modes gives 6% of it, or 0.40 W/(m K), which is left out of the shares of the heat above. Our own correction for the longest sound waves, which phono3py's mesh samples poorly, gives 4% of the conductivity. In grains of 100 nm, whose walls scatter every phonon, it is 6.13 W/(m K), or 85% as much. Of the heat in those grains, tunnelling aside, half is carried below 153 cm⁻¹ and nine tenths below 241, and the lowest three branches carry 90%. Tunnelling isn't calculated again for the mean values without four-phonon scattering, with one isotope of each element and in grains, but is held at 0.40 W/(m K).", "By the fitted force constants, the lowest optical mode at Γ is 262 cm⁻¹, with 55% of its kinetic energy on F and 45% on Na; and the lowest mode of the waves that double the cell, at X, is 145 cm⁻¹, moving the atoms mostly across the wavevector, with 59% of its kinetic energy on Na and 41% on F.", "At 600 K its phonons are strongly damped. Heat then also shifts their frequencies, which is left out, and can change the value by a third or more.", "A separate calculation of its harmonic spectrum, by frozen waves, found no imaginary mode at its own wavevectors."]}, "run_times": {"this_property": ["Drawing of randomly displaced supercells: 1 s on 4 vCPUs (Intel Xeon).", "r²SCAN single point, 76 runs: from 6 s (18 atoms, 18 k-points) to 14 s (32 atoms, 12 k-points) on 4 vCPUs (AMD EPYC), summing to 12 min.", "r²SCAN DFPT permittivity and Born charges with their ground state (2 atoms, 7×7×7 k-mesh, further k-points of its own for the field's response): 6 s on 4 vCPUs (AMD EPYC).", "phono3py and FourPhonon, phonon Boltzmann transport with three-phonon scattering and randomly sampled four-phonon processes, after a fit of force constants to given forces (2 atoms, 9,261 three-phonon q-points): 90 s on 16 vCPUs (Intel Xeon).", "Together these used 71 vCPU-minutes."]}}